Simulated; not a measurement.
{"formula": "HgZn2PuO6", "space_group": "P1", "property": "relaxed structure and formation energy", "method": {"name": "r²SCAN", "program": "dft", "known_error": "On compounds of Pa to Cm in our tests, with or without rVV10, it missed over 50 measured formation enthalpies by 0.07 to 0.08 eV per atom and 147 volumes by 2.2% on average."}, "notes": ["A learned potential took the relaxation's first steps, and DFT finished it. No distortion of lower symmetry was looked for, except any that an order of spins or orbitals brings, so the crystal may be unstable against one.", "The values with spin–orbit coupling rest on a further run, with no atom moved and the spins started along c. All the others leave it out. With Pa to Cm we haven't tested the coupling's effect on the formation energy against measurement, and it can differ much between functionals and between programs.", "The hull is built from a list of measured and predicted phases of these elements, in the same method. Most of those were relaxed by a learned potential and then loosely by DFT, which in a few left the potential's cell as it was.", "In our tests the cohesive energies of Th to Cm missed by up to 1 eV per atom.", "The density takes Pu's mass number as 244.", "A label such as Zn1 counts that element's sites, in the structure's order.", "Our list of phases has no other structure of this formula, so none was compared.", "A partly filled 5f shell has several states in r²SCAN, and a calculation can end in one that is up to 0.1 eV per atom above the lowest, with another gap and another ranking of the magnetic orders.", "The moments on plutonium are the spins alone, without the orbital moment, which opposes the spin and is usually as large or larger. The real moments on plutonium, and their order, may be quite different, or they may vanish.", "Plutonium has no stable isotope, so this crystal is radioactive.", "r²SCAN can choose the wrong magnetic order, or give one to a crystal that really has none."], "structure": {"cell": {"a": 5.421, "b": 5.426, "c": 5.712, "alpha": 75.94, "beta": 62.79, "gamma": 69.8}, "sites": [["Hg", "1a", 0, 0, 0], ["Zn", "1a", 0.327, 0.191, 0.1793], ["Zn", "1a", 0.7447, 0.6203, 0.8629], ["Pu", "1a", 0.5138, 0.5295, 0.4977], ["O", "1a", 0.0813, 0.7356, 0.7645], ["O", "1a", 0.3297, 0.2987, 0.4884], ["O", "1a", 0.4489, 0.8052, 0.1688], ["O", "1a", 0.5857, 0.3432, 0.8565], ["O", "1a", 0.692, 0.759, 0.5088], ["O", "1a", 0.9318, 0.2945, 0.2052]], "relaxed_in": "r²SCAN", "before_relaxation": {"source": "a calculated one from the Alexandria database", "space_group": "P1", "cell": {"a": 5.53, "b": 5.545, "c": 5.748, "alpha": 75.88, "beta": 62.63, "gamma": 68.87}, "sites": [["Hg", "1a", 0, 0, 0], ["Zn", "1a", 0.3317, 0.1958, 0.168], ["Zn", "1a", 0.7493, 0.6209, 0.8548], ["Pu", "1a", 0.515, 0.5348, 0.4909], ["O", "1a", 0.0859, 0.7317, 0.7614], ["O", "1a", 0.3341, 0.3101, 0.4733], ["O", "1a", 0.4475, 0.8087, 0.1632], ["O", "1a", 0.5934, 0.3442, 0.8443], ["O", "1a", 0.6925, 0.7607, 0.5055], ["O", "1a", 0.9334, 0.3026, 0.1986]]}}, "values": {"formation_energy_eV_per_atom": -1.721, "energy_above_hull_meV_per_atom": 91, "cohesive_energy_eV_per_atom": 4.09, "band_gap_eV": 1.04, "gap_is_direct": false, "least_direct_gap_eV": 1.16, "density_g_per_cm3": 7.99, "volume_Å3_per_atom": 13.95, "magnetic_order": "ferromagnetic", "kind_of_order_is_decided_in_this_method": true, "net_moment_μB_per_formula_unit": 2.0, "formation_energy_with_spin_orbit_eV_per_atom": -1.766, "band_gap_with_spin_orbit_eV": 0.98, "dimensions_of_bonding": 3, "is_polar": true, "nearest_neighbours_Å": {"Pu–O": 1.85, "Zn–O": 1.93, "Hg–O": 2.01}, "neighbours": {"Hg": "5 O (2 at 2.01 to 2.04 and 3 at 2.69 to 2.86 Å, the nearest two 174° apart) [1 more O at 3.05 Å]", "Zn1": "4 O at 1.93 to 2.00 Å [ZnO₄ tetrahedron, angles 103 to 113°]", "Zn2": "5 O (4 at 1.93 to 2.09 and 1 at 2.62 Å) [distorted ZnO₅ square pyramid; 1 more O at 3.08 Å]", "Pu": "6 O (2 at 1.85 to 1.87 and 4 at 2.18 to 2.26 Å, the nearest two 179° apart) [PuO₆ octahedron, uneven bonds, angles 82 to 98°]", "O1": "1 Zn at 1.93 Å, 1 Hg at 2.01 Å and 1 Pu at 2.20 Å", "O2": "1 Pu at 1.87 Å and 1 Zn at 2.00 Å", "O3 and O4": "2 Zn at 1.93 to 1.99 Å, 1 Pu at 2.18 to 2.20 Å and 1 Hg at 2.69 to 2.80 Å", "O5": "1 Pu at 1.85 Å, 1 Zn at 2.09 Å and 1 Hg at 2.86 Å", "O6": "2 Zn at 1.96 and 2.62 Å, 1 Hg at 2.04 Å and 1 Pu at 2.26 Å"}, "shortest_distances_of_other_pairs_Å": {"Hg–Zn": 2.95, "Zn–Pu": 3.08, "Zn–Zn": 3.42, "Hg–Pu": 3.72}, "lowest_mixture_of_other_formulas": [{"formula": "ZnO", "space_group": "P6_3mc", "share_of_atoms": 0.4, "formation_energy_eV_per_atom": -1.636, "structure_is_from": "the Materials Project"}, {"formula": "PuO2", "space_group": "Fm-3m", "share_of_atoms": 0.3, "formation_energy_eV_per_atom": -3.581, "structure_is_from": "the Materials Project"}, {"formula": "HgO", "space_group": "Pnma", "share_of_atoms": 0.2, "formation_energy_eV_per_atom": -0.403, "structure_is_from": "the Materials Project"}, {"formula": "O2", "space_group": "C2/m", "share_of_atoms": 0.1, "formation_energy_eV_per_atom": -0.028, "structure_is_from": "the Materials Project"}], "energy_above_that_mixture_meV_per_atom": 91}, "notes_on_the_results": {"notes": ["Through its 5 O, Hg shares edges with 2 Zn, and corners with 4 Zn and 5 Pu. Through its 4 O, Zn1 shares an edge with 1 Hg, and corners with 1 Hg, 3 Zn (Zn–O–Zn 121 to 126°) and 4 Pu. Through its 5 O, Zn2 shares edges with 1 Hg and 2 Pu, and corners with 3 Hg, 3 Zn (Zn–O–Zn 121 to 126°) and 1 Pu. Through its 6 O, Pu shares edges with 2 Zn, and corners with 5 Hg and 5 Zn.", "The formation energy is relative to solid Hg, hcp Zn, distorted δ-Pu (not its usual form, antiferromagnetic in r²SCAN, unlike the real metal) and O₂ molecules.", "The band gap is indirect, from a point near k = (0.62, 0.3, 0.35) to Γ. Both edges of the gap belong to the majority spin. The least direct gap within one spin lies at Γ. r²SCAN puts the filled 5f levels of plutonium too high and the empty ones too low, so the real gap may be much wider than r²SCAN's, as it was by 1.5 to 2 eV in our tests of three dioxides. Here k is in the reciprocal axes of the conventional cell."]}, "run_times": {"relaxation_and_ground_state": ["The learned potential PET-OMat, first guess at the structure, which DFT may not use (10 atoms): 16 s on 4 vCPUs (AMD EPYC).", "r²SCAN single point, 12 runs: from 13 s (10 atoms, 48 k-points, light settings) to 2.5 min (10 atoms, 80 k-points, spin-polarised) on 4 vCPUs (Intel Xeon), summing to 14 min.", "r²SCAN single point, 15 runs (spin-polarised): from 15 s (20 atoms, 32 k-points, light settings) to 21 min (40 atoms, 96 k-points) on 16 vCPUs, summing to 38 min.", "r²SCAN relaxation (10 atoms, 80 k-points, spin-polarised, 10 steps): 3.0 min on 16 vCPUs (Intel Xeon).", "r²SCAN single point with band energies, 3 runs (10 atoms, 384 k-points, spin-polarised): from 61 s (bands at 239 k-points) to 2.0 min (bands at 15 k-points) on 16 vCPUs, summing to 4.7 min.", "r²SCAN single point with band energies (10 atoms, 48 k-points, bands at 18 k-points, spin-polarised): 56 s on 4 vCPUs (Intel Xeon).", "r²SCAN+SOC single point with band energies (10 atoms, 48 k-points, bands at 18 k-points): 1.9 min on 16 vCPUs (Intel Xeon).", "Together these used 14 vCPU-hours."]}}